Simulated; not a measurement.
{"formula": "Cs2AgNbS4", "space_group": "Fddd", "property": "electric field gradients and quadrupole couplings", "method": {"name": "r²SCAN+rVV10", "program": "dft", "known_error": "In our tests on 74 crystals, 83 quadrupole couplings of various elements lay typically 10% from the measured ones, and within 25% four times in five, though small ones can be far off."}, "notes": ["The gradients are for atoms at rest. Vzz is the tensor's principal value of largest size. A coupling is the size of eQVzz/h, for the isotope's tabulated quadrupole moment Q (Stone, IAEA, INDC(NDS)-0833, 2021).", "The remaining notes are on the crystal's structure and ground state.", "A crystal with this formula and space group has been made, but this one began from another, predicted structure, and needn't have the same arrangement of atoms.", "r²SCAN+rVV10 puts Cu's and Ag's filled d levels too high, so such a compound's gap is typically 0.6 to 1.1 eV too narrow, and can close."], "caution": "Some of these results are doubtful; see the notes after them.", "values": {"sites": {"Cs": {"Vzz_1e21_V_per_m2": 6.95, "asymmetry": 0.97, "isotope": "133Cs", "quadrupole_coupling_size_MHz": 0.576, "highest_NQR_line_MHz": 0.111}, "Ag": {"Vzz_1e21_V_per_m2": -5.34, "asymmetry": 0.2}, "Nb": {"Vzz_1e21_V_per_m2": 1.36, "asymmetry": 0.09, "Vzz_axis": "along c", "isotope": "93Nb", "quadrupole_coupling_size_MHz": 10.5, "highest_NQR_line_MHz": 1.76}, "S": {"Vzz_1e21_V_per_m2": 4.48, "asymmetry": 0.48, "isotope": "33S", "quadrupole_coupling_size_MHz": 7.52, "highest_NQR_line_MHz": 3.9}}}, "structure": {"origin_choice": 2, "cell": {"a": 5.901, "b": 13.972, "c": 24.26}, "sites": [["Cs", "16g", 0.125, 0.125, 0.3005], ["Ag", "8a", 0.125, 0.125, 0.125], ["Nb", "8b", 0.125, 0.125, 0.625], ["S", "32h", 0.0942, 0.2771, 0.8207]], "relaxed_in": "r²SCAN+rVV10", "starting_structure": "a calculated one from the Alexandria database"}, "ground_state": {"method": "r²SCAN+rVV10", "program": "dft", "energy_above_hull_meV_per_atom": 12, "magnetic_order": "none"}, "notes_on_the_results": {"notes": ["By Löwdin's projections, Nb's d orbitals hold 3.93 electrons, and dxy + dx²−y² − (dxz + dyz)/2 − dz² is +0.04, with z along the axis of Vzz. These counts move charge from anions to cations, so they compare only between sites with like neighbours, and to about 0.03 electron. A positive imbalance makes Vzz more positive, but uneven p orbitals, which aren't counted, often outweigh it.", "Where the asymmetry is near 1, Vzz's sign and axis say little.", "The remaining notes are on the crystal's structure and ground state.", "The crystal lies 12 meV per atom above another structure of this formula, a measured one (COD 4027803) in space group Fddd too but with its atoms arranged differently."]}, "run_times": {"this_property": ["r²SCAN+rVV10 single point with electric field gradients (16 atoms, 80 k-points): 16 s on 16 vCPUs (Intel Xeon).", "r²SCAN+rVV10 single point (16 atoms, 80 k-points): 24 s on 16 vCPUs (Intel Xeon).", "Together these used 11 vCPU-minutes."]}}